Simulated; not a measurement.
{"pair": "Li–Tl", "atomic_numbers": [3, 81], "series": ["Short-range repulsion between Li and another atom", "Short-range repulsion between Tl and another atom"], "about": "The energy of two neutral atoms as they're pushed together, over that of the separate atoms in the same method. It sets how an ion scatters and slows in plasma etching, sputtering and implantation. Each value is that of the lowest electronic state found with the nuclei at rest. A real collision can be too fast to stay in that state, and can eject electrons, and in a solid the neighbours change the last few eV.", "method": "All-electron calculations in PySCF, spin-unrestricted, with scalar relativity (spin-free X2C), Gaussian nuclei, density fitting and no spin–orbit coupling. The basis is Dyall's uncontracted all-electron triple-zeta one, to which we added even-tempered diffuse functions, and d and f functions in its gaps. It has no counterpoise correction. Of the functionals, r²SCAN is the main one, and only ωB97M-V has a term for dispersion.", "search": "At each distance r²SCAN searched the spins and the numbers of filled σ, π, δ and φ orbitals, in the like double-zeta basis, with real orbitals and the symmetry C2v. It moved one electron at a time, tried the neighbouring distances' configurations and orbitals, and tried opposite spins on the two atoms. The other methods ranked up to twelve of its configurations within 2 eV of its lowest, in that basis. Its own lowest few and each of theirs were then run in the triple-zeta basis, where each method gives its lowest. They all start from r²SCAN's orbitals, so they can miss a state that it puts higher or lacks, as where Hartree–Fock would part the two spins further, or slide into another of the same symmetry. No solution's stability was tested, so one may be a saddle point, and too high. For each free atom, up to eight within 2 eV were run in every method. A d-block atom was also run from every high-spin filling of its s and d orbitals, and of their hybrids. Under about 100 eV, Hartree–Fock then made a like search of its own for the pair, and gives the lower of its two results. MP2 and CCSD(T) weren't run on that search's states.", "correlated_methods": "CCSD(T) is unrestricted MP2 in the triple-zeta basis, plus the difference between CCSD(T) and MP2 in the double-zeta one, without its highest empty orbitals. For the pair it's the lowest over the configurations that are lowest in r²SCAN, ωB97M-V or MP2. A run with an amplitude over 0.6 has broken down, and isn't counted, for the pair or for an atom. CCSD(T) also needs the same Hartree–Fock determinant in both bases. So under 100 eV it isn't given where a jump in the difference between their MP2 correlation energies suggests otherwise, as at about 0.2% of points. MP2 and CCSD(T) correlate the outer 14 of the 84 electrons, and are given only at distances where a gap still lies between those and the rest. In MP2 tests of four heavy pairs that freeze shallow shells, that raised the repulsion by up to 4% at 20 to 110 eV, and by up to 16% at a few eV.", "formulas": "ZBL, Kr–C and Molière aren't calculations of this pair. They're the general screened Coulomb formulas that simulators of sputtering and implantation use, with the last two on Firsov's screening length, as in SDTrimSP's manual (Mutzke et al., report IPP 2019-02).", "numerical_checks": "A sample of 89 pairs was searched again, about twice as widely. Atoms with open d shells are the hardest to search, and there is one such atom in 39 of those pairs, and two in 14. Of the sample's 1845 distances, the second search was over 0.05 eV lower at 5 (at worst by 0.08 eV, for Mg–La at 2.2 Å, or 4% of its energy of 2.11 eV), and the first at 4 (at worst by 0.12 eV, for Br–Zr at 2 Å, or 7.1% of its energy of -1.67 eV). At 24 test geometries of 12 pairs, a much finer grid, exact integrals on the same density, and dropping fewer nearly dependent functions each moved r²SCAN's repulsion by at most 0.004 eV, and at most 0.7%.", "lab_check": "This sort of pair hasn't been checked against measurements, which we have only for pairs of noble gases. Pairs of noble gases missed our check against 26 curves of 14 pairs, which were fitted to the scattering of fast beams between 1954 and 1974, and mostly come from one review (Leonas, Sov. Phys. Usp. 15, 266 (1973)). At the middles of those curves, from 0.4 to 78 eV, r²SCAN's closest approach is off by a mean 5.4% (the mark was 5%, the signed mean is +3.7% and the worst 13%), CCSD(T)'s by 5.4% and the ZBL formula's by 9.7%. In its changes between pairs, of a mean 0.61 Å, r²SCAN is off by 21% (the mark was a third), with the right sign in 219 of the 222 over 0.1 Å.", "doubts": ["All the methods lack spin–orbit coupling, which is strong in Tl. In rough tests of six pairs with W, Pt, Pb or Bi (smeared r²SCAN without spin, in the double-zeta basis), it raised the repulsion by 8 to 48% at 2 to 5 eV, and moved it by up to 5% near 35 eV, and by at most 0.6% over 200 eV. So the last few eV are probably too low, and the free atom's spin needn't be the real one's."], "free_atoms_in_r²SCAN": {"Li": {"spin": 1, "highest_filled_level_eV": -3.26}, "Tl": {"spin": 1, "highest_filled_level_eV": -2.89}}, "energies_eV": [{"distance_Å": 0.125, "r²SCAN": 9963.4, "LDA": 9959.8, "PBE0": 9961.6, "ωB97M-V": 9962.1, "Hartree–Fock": 9961.7, "ZBL": 11055.8, "Kr–C": 10307.2, "Molière": 9880.9}, {"distance_Å": 0.15, "r²SCAN": 7068.9, "LDA": 7066.2, "PBE0": 7067.6, "ωB97M-V": 7067.8, "Hartree–Fock": 7067.0, "ZBL": 7979.4, "Kr–C": 7381.9, "Molière": 7095.5}, {"distance_Å": 0.2, "r²SCAN": 3926.3, "LDA": 3924.5, "PBE0": 3925.6, "ωB97M-V": 3925.7, "Hartree–Fock": 3924.7, "ZBL": 4570.1, "Kr–C": 4193.3, "Molière": 4079.7}, {"distance_Å": 0.25, "r²SCAN": 2427.2, "LDA": 2425.0, "PBE0": 2426.8, "ωB97M-V": 2427.1, "Hartree–Fock": 2427.1, "ZBL": 2843.5, "Kr–C": 2600.4, "Molière": 2589.6}, {"distance_Å": 0.3, "r²SCAN": 1608.3, "LDA": 1605.7, "PBE0": 1608.2, "ωB97M-V": 1608.6, "Hartree–Fock": 1609.6, "MP2": 1610.6, "CCSD(T)": 1610.2, "ZBL": 1870.9, "Kr–C": 1706.7, "Molière": 1755.8}, {"distance_Å": 0.35, "r²SCAN": 1106.4, "LDA": 1103.8, "PBE0": 1106.3, "ωB97M-V": 1106.6, "Hartree–Fock": 1108.1, "MP2": 1109.2, "CCSD(T)": 1108.7, "ZBL": 1282.8, "Kr–C": 1166.2, "Molière": 1246.1}, {"distance_Å": 0.4, "r²SCAN": 780.5, "LDA": 778.2, "PBE0": 780.5, "ωB97M-V": 780.7, "Hartree–Fock": 782.1, "MP2": 783.1, "CCSD(T)": 782.6, "ZBL": 908.4, "Kr–C": 821.6, "Molière": 913.4}, {"distance_Å": 0.45, "r²SCAN": 564.0, "LDA": 561.8, "PBE0": 564.0, "ωB97M-V": 564.1, "Hartree–Fock": 565.4, "MP2": 566.5, "CCSD(T)": 566.0, "ZBL": 660.3, "Kr–C": 593.2, "Molière": 685.5}, {"distance_Å": 0.5, "r²SCAN": 417.4, "LDA": 415.3, "PBE0": 417.4, "ωB97M-V": 417.5, "Hartree–Fock": 418.8, "MP2": 419.8, "CCSD(T)": 419.3, "ZBL": 490.3, "Kr–C": 437.1, "Molière": 523.4}, {"distance_Å": 0.6, "r²SCAN": 243.3, "LDA": 241.1, "PBE0": 243.3, "ωB97M-V": 243.5, "Hartree–Fock": 245.0, "MP2": 245.9, "CCSD(T)": 245.4, "ZBL": 284.5, "Kr–C": 249.3, "Molière": 316.6}, {"distance_Å": 0.7, "r²SCAN": 150.4, "LDA": 148.1, "PBE0": 150.4, "ωB97M-V": 150.6, "Hartree–Fock": 152.5, "MP2": 152.9, "CCSD(T)": 152.6, "ZBL": 173.9, "Kr–C": 149.6, "Molière": 198.0}, {"distance_Å": 0.8, "r²SCAN": 95.67, "LDA": 93.58, "PBE0": 95.69, "ωB97M-V": 95.77, "Hartree–Fock": 97.77, "MP2": 97.69, "CCSD(T)": 97.51, "ZBL": 110.4, "Kr–C": 93.38, "Molière": 126.7}, {"distance_Å": 0.9, "r²SCAN": 61.67, "LDA": 59.98, "PBE0": 61.7, "ωB97M-V": 61.71, "Hartree–Fock": 63.35, "MP2": 63.13, "CCSD(T)": 63.03, "ZBL": 72.24, "Kr–C": 60.03, "Molière": 82.45}, {"distance_Å": 1.0, "r²SCAN": 40.32, "LDA": 38.97, "PBE0": 40.38, "ωB97M-V": 40.35, "Hartree–Fock": 41.68, "MP2": 41.4, "CCSD(T)": 41.33, "ZBL": 48.4, "Kr–C": 39.47, "Molière": 54.33}, {"distance_Å": 1.1, "r²SCAN": 26.81, "LDA": 25.72, "PBE0": 26.91, "ωB97M-V": 26.86, "Hartree–Fock": 28.0, "MP2": 27.65, "CCSD(T)": 27.6, "ZBL": 33.09, "Kr–C": 26.42, "Molière": 36.17}, {"distance_Å": 1.2, "r²SCAN": 18.1, "LDA": 17.19, "PBE0": 18.23, "ωB97M-V": 18.17, "Hartree–Fock": 19.2, "MP2": 18.78, "CCSD(T)": 18.76, "ZBL": 23.01, "Kr–C": 17.92, "Molière": 24.28}, {"distance_Å": 1.3, "r²SCAN": 12.35, "LDA": 11.58, "PBE0": 12.49, "ωB97M-V": 12.43, "Hartree–Fock": 13.39, "MP2": 12.91, "CCSD(T)": 12.91, "ZBL": 16.26, "Kr–C": 12.29, "Molière": 16.41}, {"distance_Å": 1.4, "r²SCAN": 8.455, "LDA": 7.789, "PBE0": 8.61, "ωB97M-V": 8.547, "Hartree–Fock": 9.458, "MP2": 8.922, "CCSD(T)": 8.937, "ZBL": 11.65, "Kr–C": 8.498, "Molière": 11.16}, {"distance_Å": 1.5, "r²SCAN": 5.774, "LDA": 5.192, "PBE0": 5.931, "ωB97M-V": 5.869, "Hartree–Fock": 6.733, "MP2": 6.167, "CCSD(T)": 6.194, "ZBL": 8.452, "Kr–C": 5.918, "Molière": 7.627}, {"distance_Å": 1.6, "r²SCAN": 3.908, "LDA": 3.396, "PBE0": 4.064, "ωB97M-V": 4.002, "Hartree–Fock": 4.82, "MP2": 4.242, "CCSD(T)": 4.276, "ZBL": 6.208, "Kr–C": 4.145, "Molière": 5.236}, {"distance_Å": 1.8, "r²SCAN": 1.701, "LDA": 1.295, "PBE0": 1.848, "ωB97M-V": 1.789, "Hartree–Fock": 2.515, "MP2": 1.955, "CCSD(T)": 1.988, "ZBL": 3.461, "Kr–C": 2.061, "Molière": 2.496}, {"distance_Å": 2.0, "r²SCAN": 0.496, "LDA": 0.213, "PBE0": 0.635, "ωB97M-V": 0.657, "Hartree–Fock": 1.234, "MP2": 0.759, "CCSD(T)": 0.765, "ZBL": 2.004, "Kr–C": 1.04, "Molière": 1.205}, {"distance_Å": 2.2, "r²SCAN": -0.239, "LDA": -0.465, "PBE0": -0.106, "ωB97M-V": -0.081, "Hartree–Fock": 0.416, "MP2": 0.004, "CCSD(T)": -0.002, "ZBL": 1.198, "Kr–C": 0.53, "Molière": 0.587}, {"distance_Å": 2.4, "r²SCAN": -0.598, "LDA": -0.783, "PBE0": -0.468, "ωB97M-V": -0.54, "Hartree–Fock": 0.0, "MP2": -0.368, "CCSD(T)": -0.489, "ZBL": 0.735, "Kr–C": 0.273, "Molière": 0.289}], "closest_approach": {"about": "The turning point of a head-on collision with that energy in the centre-of-mass frame, by interpolating each method's energies.", "values": [{"energy_eV": 1, "distance_Å": {"r²SCAN": 1.903, "LDA": 1.844, "PBE0": 1.928, "ωB97M-V": 1.929, "Hartree–Fock": 2.049, "MP2": 1.951, "CCSD(T)": 1.953, "ZBL": 2.273, "Kr–C": 2.011, "Molière": 2.052}, "formulas'_errors_in_%_of_r²SCAN's_distance": {"ZBL": 19.4, "Kr–C": 5.7, "Molière": 7.8}, "of_the_methods_but_Hartree–Fock": {"spread_in_%_of_r²SCAN's_distance": 5.7, "against_ZBL": "all stop the atoms closer together"}}, {"energy_eV": 3, "distance_Å": {"r²SCAN": 1.667, "LDA": 1.628, "PBE0": 1.68, "ωB97M-V": 1.674, "Hartree–Fock": 1.747, "MP2": 1.692, "CCSD(T)": 1.695, "ZBL": 1.851, "Kr–C": 1.692, "Molière": 1.75}, "formulas'_errors_in_%_of_r²SCAN's_distance": {"ZBL": 11.0, "Kr–C": 1.5, "Molière": 5.0}, "of_the_methods_but_Hartree–Fock": {"spread_in_%_of_r²SCAN's_distance": 4.0, "against_ZBL": "all stop the atoms closer together"}}, {"energy_eV": 10, "distance_Å": {"r²SCAN": 1.356, "LDA": 1.337, "PBE0": 1.36, "ωB97M-V": 1.358, "Hartree–Fock": 1.384, "MP2": 1.369, "CCSD(T)": 1.369, "ZBL": 1.447, "Kr–C": 1.356, "Molière": 1.429}, "formulas'_errors_in_%_of_r²SCAN's_distance": {"ZBL": 6.7, "Kr–C": 0.0, "Molière": 5.4}, "of_the_methods_but_Hartree–Fock": {"spread_in_%_of_r²SCAN's_distance": 2.4, "against_ZBL": "all stop the atoms closer together"}}, {"energy_eV": 30, "distance_Å": {"r²SCAN": 1.072, "LDA": 1.063, "PBE0": 1.073, "ωB97M-V": 1.072, "Hartree–Fock": 1.082, "MP2": 1.079, "CCSD(T)": 1.079, "ZBL": 1.127, "Kr–C": 1.068, "Molière": 1.147}, "formulas'_errors_in_%_of_r²SCAN's_distance": {"ZBL": 5.1, "Kr–C": -0.4, "Molière": 7.0}, "of_the_methods_but_Hartree–Fock": {"spread_in_%_of_r²SCAN's_distance": 1.6, "against_ZBL": "all stop the atoms closer together"}}, {"energy_eV": 100, "distance_Å": {"r²SCAN": 0.79, "LDA": 0.785, "PBE0": 0.79, "ωB97M-V": 0.79, "Hartree–Fock": 0.795, "MP2": 0.795, "CCSD(T)": 0.794, "ZBL": 0.823, "Kr–C": 0.785, "Molière": 0.855}, "formulas'_errors_in_%_of_r²SCAN's_distance": {"ZBL": 4.2, "Kr–C": -0.6, "Molière": 8.2}, "of_the_methods_but_Hartree–Fock": {"spread_in_%_of_r²SCAN's_distance": 1.2, "against_ZBL": "all stop the atoms closer together"}}, {"energy_eV": 300, "distance_Å": {"r²SCAN": 0.56, "LDA": 0.558, "PBE0": 0.56, "ωB97M-V": 0.56, "Hartree–Fock": 0.561, "MP2": 0.561, "CCSD(T)": 0.561, "ZBL": 0.59, "Kr–C": 0.566, "Molière": 0.611}, "formulas'_errors_in_%_of_r²SCAN's_distance": {"ZBL": 5.4, "Kr–C": 1.1, "Molière": 9.2}, "of_the_methods_but_Hartree–Fock": {"spread_in_%_of_r²SCAN's_distance": 0.5, "against_ZBL": "all stop the atoms closer together"}}, {"energy_eV": 1000, "distance_Å": {"r²SCAN": 0.3641, "LDA": 0.3638, "PBE0": 0.3641, "ωB97M-V": 0.3642, "Hartree–Fock": 0.3644, "MP2": 0.3645, "CCSD(T)": 0.3645, "ZBL": 0.3857, "Kr–C": 0.3715, "Molière": 0.385}, "formulas'_errors_in_%_of_r²SCAN's_distance": {"ZBL": 5.9, "Kr–C": 2.0, "Molière": 5.7}, "of_the_methods_but_Hartree–Fock": {"spread_in_%_of_r²SCAN's_distance": 0.2, "against_ZBL": "all stop the atoms closer together"}}, {"energy_eV": 3000, "distance_Å": {"r²SCAN": 0.2269, "LDA": 0.2268, "PBE0": 0.2269, "ωB97M-V": 0.2269, "Hartree–Fock": 0.2269, "ZBL": 0.244, "Kr–C": 0.2343, "Molière": 0.2329}, "formulas'_errors_in_%_of_r²SCAN's_distance": {"ZBL": 7.5, "Kr–C": 3.3, "Molière": 2.6}, "of_the_methods_but_Hartree–Fock": {"spread_in_%_of_r²SCAN's_distance": 0.0, "against_ZBL": "all stop the atoms closer together"}}]}, "momentum_transfer_cross_section": {"about": "The classical scattering integral of 1 − cos θ over the impact area, at that energy in the centre-of-mass frame, by our own quadrature. A calculated curve counts only where it's positive, so the pair's attraction is left out. The nuclear stopping is the energy that the moving atom loses to one at rest, integrated over the impact area, and so is that area times half its loss in a head-on collision. It's for the elements' mean masses, and leaves out electronic stopping.", "values": [{"energy_eV": 100, "area_Å²": {"r²SCAN": 2.4, "LDA": 2.37, "PBE0": 2.4, "ωB97M-V": 2.4, "Hartree–Fock": 2.43, "MP2": 2.43, "CCSD(T)": 2.43, "ZBL": 2.6, "Kr–C": 2.36, "Molière": 2.78}, "formulas'_errors_in_%_of_r²SCAN's_area": {"ZBL": 8.3, "Kr–C": -1.6, "Molière": 15.9}, "nuclear_stopping": {"Li on Tl": {"energy_in_the_laboratory_eV": 103, "eV_Å²": {"r²SCAN": 15.8, "ZBL": 17.1}}, "Tl on Li": {"energy_in_the_laboratory_eV": 3045, "eV_Å²": {"r²SCAN": 465.0, "ZBL": 503.0}}}}, {"energy_eV": 300, "area_Å²": {"r²SCAN": 1.27, "LDA": 1.26, "PBE0": 1.27, "ωB97M-V": 1.27, "Hartree–Fock": 1.28, "MP2": 1.28, "CCSD(T)": 1.28, "ZBL": 1.39, "Kr–C": 1.28, "Molière": 1.51}, "formulas'_errors_in_%_of_r²SCAN's_area": {"ZBL": 9.4, "Kr–C": 0.3, "Molière": 18.7}, "nuclear_stopping": {"Li on Tl": {"energy_in_the_laboratory_eV": 310, "eV_Å²": {"r²SCAN": 25.1, "ZBL": 27.4}}, "Tl on Li": {"energy_in_the_laboratory_eV": 9135, "eV_Å²": {"r²SCAN": 739.0, "ZBL": 808.0}}}}, {"energy_eV": 1000, "area_Å²": {"r²SCAN": 0.563, "LDA": 0.561, "PBE0": 0.563, "ωB97M-V": 0.563, "Hartree–Fock": 0.564, "MP2": 0.565, "CCSD(T)": 0.564, "ZBL": 0.628, "Kr–C": 0.582, "Molière": 0.653}, "formulas'_errors_in_%_of_r²SCAN's_area": {"ZBL": 11.7, "Kr–C": 3.4, "Molière": 16.1}, "nuclear_stopping": {"Li on Tl": {"energy_in_the_laboratory_eV": 1034, "eV_Å²": {"r²SCAN": 37.0, "ZBL": 41.3}}, "Tl on Li": {"energy_in_the_laboratory_eV": 30450, "eV_Å²": {"r²SCAN": 1090.0, "ZBL": 1220.0}}}}, {"energy_eV": 3000, "area_Å²": {"r²SCAN": 0.237, "LDA": 0.237, "PBE0": 0.237, "ωB97M-V": 0.237, "Hartree–Fock": 0.237, "ZBL": 0.27, "Kr–C": 0.25, "Molière": 0.258}, "formulas'_errors_in_%_of_r²SCAN's_area": {"ZBL": 13.8, "Kr–C": 5.4, "Molière": 8.8}, "nuclear_stopping": {"Li on Tl": {"energy_in_the_laboratory_eV": 3102, "eV_Å²": {"r²SCAN": 46.7, "ZBL": 53.2}}, "Tl on Li": {"energy_in_the_laboratory_eV": 91349, "eV_Å²": {"r²SCAN": 1380.0, "ZBL": 1570.0}}}}]}, "electronic_states": {"about": "In r²SCAN. The screening is the energy as a share of the bare nuclei's repulsion. The spin is the excess of electrons with one spin over those with the other, or 2S. Where S² is well over S(S + 1), the determinant mixes several spin states, and its spin needn't be the true ground state's. Other methods' spins are given where their lowest configuration's differs. A dipole is positive if the second atom's end is. The next configuration's energy is over the lowest's, and is given only where one that was run lies within 1 eV. It has to differ in its numbers of σ, π, δ or φ electrons, or of doubly filled orbitals.", "values": [{"distance_Å": 0.125, "screening": 0.356, "electrons": "30 σ, 34 π, 16 δ, 4 φ", "spin": 2, "S²": 2.01, "highest_filled_level_eV": -5.59, "dipole_D": -0.27, "next_configuration_eV": 0.82, "starts_tried": 9}, {"distance_Å": 0.15, "screening": 0.303, "electrons": "30 σ, 34 π, 16 δ, 4 φ", "spin": 2, "S²": 2.01, "highest_filled_level_eV": -5.69, "dipole_D": -0.29, "starts_tried": 10}, {"distance_Å": 0.2, "screening": 0.224, "electrons": "30 σ, 34 π, 16 δ, 4 φ", "spin": 2, "S²": 2.01, "highest_filled_level_eV": -5.75, "dipole_D": -0.4, "starts_tried": 10}, {"distance_Å": 0.25, "screening": 0.173, "electrons": "30 σ, 34 π, 16 δ, 4 φ", "spin": 2, "S²": 2.01, "highest_filled_level_eV": -5.82, "dipole_D": -0.61, "starts_tried": 10}, {"distance_Å": 0.3, "screening": 0.138, "electrons": "30 σ, 34 π, 16 δ, 4 φ", "spin": 2, "S²": 2.01, "highest_filled_level_eV": -6.02, "dipole_D": -0.82, "starts_tried": 10}, {"distance_Å": 0.35, "screening": 0.111, "electrons": "30 σ, 34 π, 16 δ, 4 φ", "spin": 2, "S²": 2.01, "highest_filled_level_eV": -5.85, "dipole_D": -0.9, "starts_tried": 10}, {"distance_Å": 0.4, "screening": 0.0892, "electrons": "30 σ, 34 π, 16 δ, 4 φ", "spin": 2, "S²": 2.01, "highest_filled_level_eV": -5.72, "dipole_D": -0.86, "starts_tried": 10}, {"distance_Å": 0.45, "screening": 0.0725, "electrons": "30 σ, 34 π, 16 δ, 4 φ", "spin": 2, "S²": 2.01, "highest_filled_level_eV": -5.68, "dipole_D": -0.81, "starts_tried": 10}, {"distance_Å": 0.5, "screening": 0.0596, "electrons": "30 σ, 34 π, 16 δ, 4 φ", "spin": 2, "S²": 2.01, "highest_filled_level_eV": -5.67, "dipole_D": -0.84, "starts_tried": 10}, {"distance_Å": 0.6, "screening": 0.0417, "electrons": "30 σ, 34 π, 16 δ, 4 φ", "spin": 2, "S²": 2.01, "highest_filled_level_eV": -5.64, "dipole_D": -1.29, "starts_tried": 10}, {"distance_Å": 0.7, "screening": 0.0301, "electrons": "30 σ, 34 π, 16 δ, 4 φ", "spin": 2, "S²": 2.01, "highest_filled_level_eV": -5.45, "dipole_D": -2.29, "starts_tried": 10}, {"distance_Å": 0.8, "screening": 0.0219, "electrons": "30 σ, 34 π, 16 δ, 4 φ", "spin": 2, "S²": 2.01, "highest_filled_level_eV": -5.08, "dipole_D": -3.16, "starts_tried": 12}, {"distance_Å": 0.9, "screening": 0.0159, "electrons": "30 σ, 34 π, 16 δ, 4 φ", "spin": 2, "S²": 2.01, "highest_filled_level_eV": -4.72, "dipole_D": -3.12, "starts_tried": 10}, {"distance_Å": 1.0, "screening": 0.0115, "electrons": "30 σ, 34 π, 16 δ, 4 φ", "spin": 2, "S²": 2.01, "highest_filled_level_eV": -4.46, "dipole_D": -2.74, "starts_tried": 10}, {"distance_Å": 1.1, "screening": 0.00843, "electrons": "30 σ, 34 π, 16 δ, 4 φ", "spin": 2, "S²": 2.01, "highest_filled_level_eV": -4.28, "dipole_D": -2.46, "starts_tried": 10}, {"distance_Å": 1.2, "screening": 0.00621, "electrons": "30 σ, 34 π, 16 δ, 4 φ", "spin": 2, "S²": 2.01, "highest_filled_level_eV": -4.14, "dipole_D": -2.28, "next_configuration_eV": 1.0, "starts_tried": 10}, {"distance_Å": 1.3, "screening": 0.00459, "electrons": "30 σ, 34 π, 16 δ, 4 φ", "spin": 2, "S²": 2.01, "highest_filled_level_eV": -4.01, "dipole_D": -2.18, "next_configuration_eV": 0.98, "starts_tried": 10}, {"distance_Å": 1.4, "screening": 0.00338, "electrons": "30 σ, 34 π, 16 δ, 4 φ", "spin": 2, "S²": 2.01, "highest_filled_level_eV": -3.89, "dipole_D": -2.14, "next_configuration_eV": 0.89, "starts_tried": 10}, {"distance_Å": 1.5, "screening": 0.00248, "electrons": "30 σ, 34 π, 16 δ, 4 φ", "spin": 2, "S²": 2.01, "highest_filled_level_eV": -3.78, "dipole_D": -2.15, "next_configuration_eV": 0.75, "starts_tried": 10}, {"distance_Å": 1.6, "screening": 0.00179, "electrons": "30 σ, 34 π, 16 δ, 4 φ", "spin": 2, "S²": 2.01, "highest_filled_level_eV": -3.68, "dipole_D": -2.22, "next_configuration_eV": 0.58, "starts_tried": 10}, {"distance_Å": 1.8, "screening": 0.000875, "electrons": "30 σ, 34 π, 16 δ, 4 φ", "spin": 2, "S²": 2.01, "highest_filled_level_eV": -3.51, "dipole_D": -2.48, "next_configuration_eV": 0.19, "starts_tried": 11}, {"distance_Å": 2.0, "screening": 0.000284, "electrons": "31 σ, 33 π, 16 δ, 4 φ", "spin": 2, "S²": 2.01, "highest_filled_level_eV": -3.44, "dipole_D": -2.49, "next_configuration_eV": 0.17, "starts_tried": 13}, {"distance_Å": 2.2, "screening": -0.00015, "electrons": "31 σ, 33 π, 16 δ, 4 φ", "spin": 2, "S²": 2.01, "highest_filled_level_eV": -3.22, "dipole_D": -3.01, "next_configuration_eV": 0.47, "starts_tried": 13}, {"distance_Å": 2.4, "screening": -0.00041, "electrons": "31 σ, 33 π, 16 δ, 4 φ", "spin": 2, "S²": 2.01, "highest_filled_level_eV": -3.06, "dipole_D": -3.33, "spin_in_other_methods": {"ωB97M-V": 0, "CCSD(T)": 0}, "next_configuration_eV": 0.28, "starts_tried": 13}]}, "convergence_with_the_basis": [{"distance_Å": 0.25, "r²SCAN_eV": {"double_zeta": 2436.0, "triple_zeta": 2427.2, "quadruple_zeta": 2425.6}, "triple_over_quadruple_in_%": 0.1}, {"distance_Å": 0.6, "r²SCAN_eV": {"double_zeta": 245.3, "triple_zeta": 243.3, "quadruple_zeta": 243.1}, "triple_over_quadruple_in_%": 0.1}, {"distance_Å": 1.1, "r²SCAN_eV": {"double_zeta": 27.15, "triple_zeta": 26.81, "quadruple_zeta": 26.77}, "triple_over_quadruple_in_%": 0.2}, {"distance_Å": 1.6, "r²SCAN_eV": {"double_zeta": 4.02, "triple_zeta": 3.908, "quadruple_zeta": 3.884}, "triple_over_quadruple_in_%": 0.6}], "against_VASP": {"about": "How close VASP's PAW files can come. These are other runs than those above: r²SCAN without spin and with Fermi smearing of 0.3 eV, for the pair and its atoms, so that both codes treat spin and occupations alike. The values are free energies. VASP had its PBE-made files, a cubic box of 11 Å and the stated cutoff. Its error is against PySCF with all electrons, and includes those of its frozen cores, its overlapping spheres, its cutoff and its box, and that of PySCF's basis. The box's reached 3.5% in tests with Cs, at 3 eV. VASP's error is given as a percentage only where the all-electron repulsion is over 3 eV. A null is a run that didn't converge or finish, as VASP's may not where its spheres overlap far.", "values": [{"distance_Å": 0.7, "all_electrons_eV": 151.0, "VASP_eV": {"Li and Tl at 400 eV": 28.61, "Li_sv and Tl_d at 500 eV": 19.98, "Li_AE_GW and Tl_sv_GW at 900 eV": 181.1}, "error_in_%": {"Li and Tl at 400 eV": -81.1, "Li_sv and Tl_d at 500 eV": -86.8, "Li_AE_GW and Tl_sv_GW at 900 eV": 19.9}}, {"distance_Å": 0.8, "all_electrons_eV": 96.26, "VASP_eV": {"Li and Tl at 400 eV": 22.84, "Li_sv and Tl_d at 500 eV": -33.0, "Li_AE_GW and Tl_sv_GW at 900 eV": 107.1}, "error_in_%": {"Li and Tl at 400 eV": -76.3, "Li_sv and Tl_d at 500 eV": -134.3, "Li_AE_GW and Tl_sv_GW at 900 eV": 11.3}}, {"distance_Å": 0.9, "all_electrons_eV": 62.2, "VASP_eV": {"Li and Tl at 400 eV": 18.52, "Li_sv and Tl_d at 500 eV": -49.49, "Li_AE_GW and Tl_sv_GW at 900 eV": 65.64}, "error_in_%": {"Li and Tl at 400 eV": -70.2, "Li_sv and Tl_d at 500 eV": -179.6, "Li_AE_GW and Tl_sv_GW at 900 eV": 5.5}}, {"distance_Å": 1.0, "all_electrons_eV": 40.8, "VASP_eV": {"Li and Tl at 400 eV": 15.06, "Li_sv and Tl_d at 500 eV": -36.31, "Li_AE_GW and Tl_sv_GW at 900 eV": 41.97}, "error_in_%": {"Li and Tl at 400 eV": -63.1, "Li_sv and Tl_d at 500 eV": -189.0, "Li_AE_GW and Tl_sv_GW at 900 eV": 2.9}}, {"distance_Å": 1.1, "all_electrons_eV": 27.27, "VASP_eV": {"Li and Tl at 400 eV": 12.17, "Li_sv and Tl_d at 500 eV": -12.3, "Li_AE_GW and Tl_sv_GW at 900 eV": 27.71}, "error_in_%": {"Li and Tl at 400 eV": -55.4, "Li_sv and Tl_d at 500 eV": -145.1, "Li_AE_GW and Tl_sv_GW at 900 eV": 1.6}}, {"distance_Å": 1.2, "all_electrons_eV": 18.54, "VASP_eV": {"Li and Tl at 400 eV": 9.7, "Li_sv and Tl_d at 500 eV": 3.78, "Li_AE_GW and Tl_sv_GW at 900 eV": 18.75}, "error_in_%": {"Li and Tl at 400 eV": -47.7, "Li_sv and Tl_d at 500 eV": -79.6, "Li_AE_GW and Tl_sv_GW at 900 eV": 1.1}}, {"distance_Å": 1.3, "all_electrons_eV": 12.77, "VASP_eV": {"Li and Tl at 400 eV": 7.598, "Li_sv and Tl_d at 500 eV": 9.481, "Li_AE_GW and Tl_sv_GW at 900 eV": 12.93}, "error_in_%": {"Li and Tl at 400 eV": -40.5, "Li_sv and Tl_d at 500 eV": -25.8, "Li_AE_GW and Tl_sv_GW at 900 eV": 1.2}}, {"distance_Å": 1.4, "all_electrons_eV": 8.866, "VASP_eV": {"Li and Tl at 400 eV": 5.838, "Li_sv and Tl_d at 500 eV": 9.08, "Li_AE_GW and Tl_sv_GW at 900 eV": 9.006}, "error_in_%": {"Li and Tl at 400 eV": -34.2, "Li_sv and Tl_d at 500 eV": 2.4, "Li_AE_GW and Tl_sv_GW at 900 eV": 1.6}}, {"distance_Å": 1.5, "all_electrons_eV": 6.165, "VASP_eV": {"Li and Tl at 400 eV": 4.399, "Li_sv and Tl_d at 500 eV": 6.667, "Li_AE_GW and Tl_sv_GW at 900 eV": 6.269}, "error_in_%": {"Li and Tl at 400 eV": -28.6, "Li_sv and Tl_d at 500 eV": 8.1, "Li_AE_GW and Tl_sv_GW at 900 eV": 1.7}}, {"distance_Å": 1.6, "all_electrons_eV": 4.268, "VASP_eV": {"Li and Tl at 400 eV": 3.251, "Li_sv and Tl_d at 500 eV": 4.569, "Li_AE_GW and Tl_sv_GW at 900 eV": 4.338}, "error_in_%": {"Li and Tl at 400 eV": -23.8, "Li_sv and Tl_d at 500 eV": 7.1, "Li_AE_GW and Tl_sv_GW at 900 eV": 1.6}}, {"distance_Å": 1.8, "all_electrons_eV": 1.938, "VASP_eV": {"Li and Tl at 400 eV": 1.639, "Li_sv and Tl_d at 500 eV": 2.007, "Li_AE_GW and Tl_sv_GW at 900 eV": 1.972}}]}, "run_times": ["a free atom's levels in PySCF, in r²SCAN and then Hartree–Fock, to choose its frozen core, 2 runs (1 atoms): 3 to 9 s each on 16 vCPUs (AMD EPYC).", "all-electron runs of a free atom in PySCF: a search of its configurations in r²SCAN, and then LDA, PBE0, ωB97M-V, Hartree–Fock, MP2 and CCSD(T), 2 runs (1 atoms): 5 to 54 s each on 16 vCPUs (AMD EPYC, Intel Xeon).", "all-electron runs of the pair at each distance in PySCF: a search of its configurations in r²SCAN, and then LDA, PBE0, ωB97M-V, Hartree–Fock, MP2 and CCSD(T) (2 atoms): 1,214 s on 32 vCPUs (AMD EPYC).", "a search of the pair's configurations, in all-electron Hartree–Fock in PySCF (2 atoms): 1,203 s on 16 vCPUs (Intel Xeon).", "all-electron r²SCAN single points without spin in PySCF, of the pair and its atoms (2 atoms): 81 s on 16 vCPUs (Intel Xeon)."]}